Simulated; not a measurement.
{"formula": "Cu2P3O10", "space_group": "P2_1/m", "property": "relaxed structure and formation energy", "method": {"name": "r²SCAN", "program": "dft", "known_error": "On oxides and halides in our tests, it missed measured formation enthalpies by 0.07 eV per atom and volumes by 1% on average. Its competing phases and elements may have used any of our builds. Put on one zero, their energies agreed within 0.13 meV per atom in nine of ten, but about one magnetic run in fifty ended in another state."}, "notes": ["The hull is built from a list of measured and predicted phases of these elements, in the same method. Most of those were relaxed by a learned potential and then loosely by DFT, which in a few left the potential's cell as it was.", "In our tests the cohesive energies of 22 transition metals missed by 0.4 eV per atom on average, and a compound carries its elements' errors in proportion.", "A label such as P1 counts that element's sites, in the structure's order.", "The formation energy is relative to fcc Cu, black P (measured enthalpies usually start from red P or else from white P, which lies higher) and O₂ molecules.", "Our list of phases has no other structure of this formula, so none was compared.", "Without a U, r²SCAN can turn an insulating oxide or halide with moments into a metal.", "r²SCAN can give a metal moments that are too large, or that the real one lacks, and can choose the wrong order."], "caution": "Some of these results are doubtful; see the notes after them.", "values": {"formation_energy_eV_per_atom": -1.796, "energy_above_hull_meV_per_atom": 52, "cohesive_energy_eV_per_atom": 4.89, "band_gap_eV": 0.0, "states_at_fermi_level_per_eV_per_atom": 0.14, "unenhanced_sommerfeld_coefficient_mJ_per_K2_per_mol_of_atoms": 0.33, "density_g_per_cm3": 3.76, "volume_Å3_per_atom": 11.19, "magnetic_order": "ferromagnetic", "kind_of_order_is_decided_in_this_method": false, "net_moment_μB_per_formula_unit": 3.0, "dimensions_of_bonding": 3, "is_polar": false, "nearest_neighbours_Å": {"P–O": 1.49, "Cu–O": 1.89}, "neighbours": {"Cu": "6 O (5 at 1.89 to 2.02 and 1 at 2.39 Å) [CuO₆ octahedron, uneven bonds, angles 78 to 108°]", "P1, P2 and P3": "4 O at 1.49 to 1.60 Å", "O1 and O4": "1 P at 1.55 to 1.56 Å and 2 Cu at 2.00 to 2.01 Å", "O2 and O3": "2 P at 1.57 to 1.60 Å (135 to 140° apart)", "O5 and O7": "1 P at 1.49 to 1.51 Å and 1 Cu at 1.89 to 2.02 Å (P–O–Cu 125 to 151°)", "O6": "1 P at 1.52 Å and 2 Cu at 1.98 and 2.39 Å"}, "shortest_distances_of_other_pairs_Å": {"Cu–Cu": 3.0}, "lowest_mixture_of_other_formulas": [{"formula": "CuP2O6", "space_group": "C2/c", "share_of_atoms": 0.6, "formation_energy_eV_per_atom": -1.973, "structure_is_from": "the Materials Project"}, {"formula": "Cu2P2O7", "space_group": "C2/c", "share_of_atoms": 0.367, "formation_energy_eV_per_atom": -1.811, "structure_is_from": "the Materials Project"}, {"formula": "O2", "space_group": "C2/m", "share_of_atoms": 0.033, "formation_energy_eV_per_atom": -0.028, "structure_is_from": "the Materials Project"}], "energy_above_that_mixture_meV_per_atom": 52}, "structure": {"cell": {"a": 4.654, "b": 8.191, "c": 8.964, "beta": 100.68}, "sites": [["Cu", "4f", 0.0612, 0.0667, 0.3284], ["P", "2e", 0.3199, 0.25, 0.8162], ["P", "2e", 0.4825, 0.25, 0.1487], ["P", "2e", 0.598, 0.25, 0.5424], ["O", "2e", 0.2845, 0.25, 0.4461], ["O", "2e", 0.5292, 0.25, 0.9762], ["O", "2e", 0.5661, 0.25, 0.7142], ["O", "2e", 0.8039, 0.25, 0.2373], ["O", "4f", 0.1519, 0.0945, 0.7972], ["O", "4f", 0.2383, 0.5945, 0.4833], ["O", "4f", 0.3293, 0.094, 0.1769]], "relaxed_in": "r²SCAN", "before_relaxation": {"source": "a calculated one from the Materials Project", "space_group": "P2_1/m", "cell": {"a": 4.769, "b": 8.31, "c": 9.189, "beta": 102.38}, "sites": [["Cu", "4f", 0.0696, 0.065, 0.3224], ["P", "2e", 0.3184, 0.25, 0.8205], ["P", "2e", 0.4891, 0.25, 0.1487], ["P", "2e", 0.5923, 0.25, 0.551], ["O", "2e", 0.2879, 0.25, 0.4459], ["O", "2e", 0.5354, 0.25, 0.9794], ["O", "2e", 0.5521, 0.25, 0.7187], ["O", "2e", 0.8071, 0.25, 0.2408], ["O", "4f", 0.1541, 0.0945, 0.8051], ["O", "4f", 0.2447, 0.596, 0.4703], ["O", "4f", 0.3347, 0.0959, 0.1739]]}}, "notes_on_the_results": {"notes": ["DFT reaches this structure both by itself and after a learned potential has taken the relaxation's first steps. No distortion of lower symmetry was looked for, except any that an order of spins or orbitals brings, so the crystal may be unstable against one.", "The states at the Fermi level are averaged over about 0.1 eV. Its bands overlap so little that this average may be what gives it most of them, so they and the Sommerfeld coefficient are only rough.", "Another state ties with parallel spins, which are shown by convention.", "Through its 6 O, Cu shares edges with 2 Cu, and corners with 6 P. Through its 4 O, P1 shares corners with 2 Cu and 2 P (P–O–P 135 to 140°). Through its 4 O, P2 shares corners with 4 Cu and 1 P (P–O–P 135°). Through its 4 O, P3 shares corners with 6 Cu and 1 P (P–O–P 140°).", "The magnetic order is undecided, since the lowest states are too close to rank with confidence.", "It has no gap, as the valence and conduction bands overlap, by at least 0.04 eV."]}, "run_times": {"relaxation_and_ground_state": ["The learned potential PET-MAD, first guess at the structure, which DFT may not use (30 atoms): 14 s on 4 vCPUs (AMD EPYC).", "r²SCAN single point, 28 runs: from 7 s (30 atoms, 36 k-points, spin-polarised) to 8.4 min (120 atoms, 96 k-points, spin-polarised) on 16 vCPUs (AMD EPYC), summing to 21 min.", "r²SCAN relaxation, 4 runs (spin-polarised): from 31 s (30 atoms, 54 k-points, 8 steps) to 4.3 min (120 atoms, 32 k-points, 7 steps) on 16 vCPUs (AMD EPYC), summing to 7.3 min.", "r²SCAN single point with band energies, 4 runs (30 atoms, 384 k-points, spin-polarised): from 58 s (bands at 10 k-points) to 86 s (bands at 188 k-points) on 16 vCPUs (AMD EPYC), summing to 4.5 min.", "Together these used 8.7 vCPU-hours."]}}